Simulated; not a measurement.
{"formula": "NaSc2F7", "space_group": "Cmmm", "property": "spin–orbit splittings at the band edges", "method": {"name": "r²SCAN with spin–orbit coupling", "program": "dft", "known_error": "In our tests on 11 semiconductors with no atom heavier than tellurium, r²SCAN's split-off energies were typically 5% under the measured ones (in Carrier and Wei, arXiv:cond-mat/0403409), while its gaps are usually too narrow, and its spin splittings have had only one test against measurement (Sakano et al., arXiv:1205.3005)."}, "notes": ["The bands, and so the gap, were made self-consistent with spin–orbit coupling, with no atom moved.", "The crystal has an inversion, which with time reversal keeps every level twofold, so no band's spins are split.", "Coordinates of k are in the reciprocal axes of the conventional cell.", "The remaining notes are on the crystal's structure and ground state.", "The gap of a halide in r²SCAN is typically 25 to 35% too narrow, by our tests."], "values": {"r²SCAN_gap_without_the_coupling_eV": 6.59, "r²SCAN_gap_with_the_coupling_eV": 6.59, "valence_top_at": "Γ", "conduction_bottom_at": "zone-boundary point k = (0, 1, 0)", "valence_spin_splitting_meV": 0, "valence_spin_splitting_coefficient_α_eV_Å": 0, "conduction_spin_splitting_meV": 0, "conduction_spin_splitting_coefficient_α_eV_Å": 0}, "structure": {"cell": {"a": 6.536, "b": 10.378, "c": 4.003}, "sites": [["Na", "2a", 0, 0, 0], ["Sc", "4j", 0, 0.3051, 0.5], ["F", "2c", 0.5, 0, 0.5], ["F", "4i", 0, 0.2916, 0], ["F", "8q", 0.1887, 0.141, 0.5]], "relaxed_in": "r²SCAN", "starting_structure": "a calculated one from the Open Quantum Materials Database"}, "ground_state": {"method": "r²SCAN", "program": "dft", "energy_above_hull_meV_per_atom": 40, "magnetic_order": "none"}, "notes_on_the_results": {"notes": ["Without the coupling, neither edge is a threefold level that lies clear of the other bands, so no split-off energy is given."]}, "run_times": {"this_property": ["r²SCAN+SOC single point with band energies (10 atoms, 72 k-points, with a search for the band edges over many further k-points): 7 s on 16 vCPUs (Intel Xeon)."]}}